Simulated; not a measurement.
{"material": "monolayer PtSe₂ on Tl(0001)", "family": "contacts to monolayer semiconductors", "design": {"channel": "PtSe2", "contact": "Tl", "face": null}, "system": "monolayer PtSe₂ on Tl(0001)", "channel": "PtSe₂", "contact": "Tl", "contact_structure": "hcp", "contact_face": "(0001)", "method": "One unstrained sheet on a slab of the contact, relaxed in r²SCAN+rVV10 by our DFT code, with 0.1 eV of Gaussian smearing, from a structure that the learned potential PET-MAD had chosen and relaxed. The Fermi level and the electrostatic potential are from r²SCAN+rVV10 single points in our DFT code. The work of separation is from r²SCAN+rVV10 single points on the whole and its two parts, in our DFT code. The free sheet's HSE06 band edges, from our DFT code, with corrections for spin–orbit coupling and the k-mesh from r²SCAN+rVV10 in VASP 6.6.1 (our patched build), are placed by the electrostatic potential at the sheet's innermost atoms. The values are the cells' weighted mean. The sheet can shift the work function even of this contact's underside, so that is taken from a single point on each bare slab, with the contact's atoms left in place, in r²SCAN+rVV10 in our DFT code. The change in the vacuum level is counted from that bare underside too, so it includes any change that the sheet makes by moving the contact's top atoms.", "check_against_measurements": {"summary": "Against published spectra of 18 monolayers on clean conductors (such as those of Bruix et al.), hole barriers were 0.20 eV off (root mean square, and 0.64 at worst), and the change from one channel to another 0.13 eV off, while three monolayer transistors' electron barriers (Xing et al. and Liu et al.) were 0.16 to 0.63 eV under the calculated ones. The change from one contact to another is much less sure: in those spectra it was 0.23 eV off, no better than predicting no change (0.20), and in devices, mostly of thicker flakes that were calculated as one sheet, it was 0.34 eV off against 0.42, a gain that rests on one laboratory's series, with only 5 of 14 large calculated changes measured at half their size or more. One more measured contact gave no result, as its relaxation didn't settle. A later comparison, with one spectrum each of MoSSe, WSSe, PtTe₂, phosphorene, arsenene and PbI₂ (such as that of Sakano et al.), was worse: their hole barriers were 0.38 eV off (0.73 for phosphorene), and a change of channel 0.41 eV, against 0.73 for predicting none. Beyond those, only the dichalcogenides of Mo and W, PtSe₂, InSe and GaSe were compared. The other properties, the metallic compounds and most of the other contacts weren't.", "properties": {"electron barrier": {"bar": "missed, with an error of 0.23 eV in a change of contact in spectra, against 0.20 for predicting no change, though it met the bar in devices and, over all the spectra, for a change of channel", "least_change_taken_as_resolved": "0.45 eV"}, "hole barrier": {"bar": "missed, with an error of 0.23 eV in a change of contact in spectra, against 0.20 for predicting no change, though it met the bar in devices and, over all the spectra, for a change of channel", "least_change_taken_as_resolved": "0.45 eV"}}, "failed": {"a barrier's change between two contacts, against spectra": "an error in a change of 0.23 eV, against a bar of 0.40 and 0.20 for predicting no change, though it beat that against devices"}}, "limits": "This is an ideal, clean and static contact to an undoped sheet, unlike a metal that is evaporated straight onto one. The free sheet's edges are moved rigidly, which leaves out the contact's screening of the gap and the mixing of their states. Barriers read from transistors can be far lower. Only pure Fe, Co and Ni have spin, and no charge density wave is looked for, though a contact's free top layer can relax into one. A thin slab's work function and the change in its vacuum level swing with its thickness, and the sheet can settle differently on each slab. Here the two slabs' changes are 0.07 eV apart (2.0% of the work function).", "definitions": "The electron barrier is the sheet's conduction edge less the Fermi level, and the hole barrier the Fermi level less its valence edge. The spacing is between the two facing planes of atoms. The work of separation parts the two without letting either relax.", "free_sheet": {"structure": "1T", "lattice_A": [3.684, 3.684], "ionisation_energy_eV": 5.874, "electron_affinity_eV": 4.133}, "values": {"electron_barrier_eV": null, "hole_barrier_eV": null, "work_function_of_slab_underside_eV": 3.555, "vacuum_level_change_on_adding_sheet_eV": 1.098, "rigid_work_of_separation_J_per_m2": 0.581, "spacing_between_outer_planes_A": 2.914}, "cells": [{"contact_thickness": "4 planes", "contact_strains": [0.0091, 0.0091], "area_A2": 141.08, "weight": 0.5, "values": {"electron_barrier_eV": null, "hole_barrier_eV": null, "work_function_of_slab_underside_eV": 3.532, "vacuum_level_change_on_adding_sheet_eV": 1.133, "rigid_work_of_separation_J_per_m2": 0.561, "spacing_between_outer_planes_A": 2.939}, "largest_force_eV_per_A": 0.009, "structure_from_learned_potential": {"cell_A": [[0.0, 12.763, 0.0], [-11.053, -6.382, 0.0], [0.0, 0.0, 27.983]], "symbols": ["Pt", "Se", "Se", "Pt", "Se", "Se", "Pt", "Se", "Se", "Pt", "Se", "Se", "Pt", "Se", "Se", "Pt", "Se", "Se", "Pt", "Se", "Se", "Pt", "Se", "Se", "Pt", "Se", "Se", "Pt", "Se", "Se", "Pt", "Se", "Se", "Pt", "Se", "Se", "Tl", "Tl", "Tl", "Tl", "Tl", "Tl", "Tl", "Tl", "Tl", "Tl", "Tl", "Tl", "Tl", "Tl", "Tl", "Tl", "Tl", "Tl", "Tl", "Tl", "Tl", "Tl", "Tl", "Tl", "Tl", "Tl", "Tl", "Tl", "Tl", "Tl", "Tl", "Tl", "Tl", "Tl", "Tl", "Tl", "Tl", "Tl", "Tl", "Tl", "Tl", "Tl", "Tl", "Tl", "Tl", "Tl", "Tl", "Tl", "Tl", "Tl", "Tl", "Tl"], "positions_A": [[-11.157, 4.985, 19.618], [-11.158, 7.11, 20.958], [-9.312, 6.058, 18.291], [-7.474, 4.991, 19.639], [-7.47, 7.113, 20.983], [-5.63, 6.048, 18.296], [-9.304, 8.178, 19.636], [-9.307, 10.301, 20.979], [-7.461, 9.244, 18.305], [-11.154, 11.363, 19.641], [-11.16, 13.495, 20.98], [-9.316, 12.434, 18.327], [-5.626, 8.171, 19.641], [-5.621, 10.307, 20.968], [-3.788, 9.228, 18.292], [-7.468, 11.37, 19.635], [-7.469, 13.502, 20.972], [-5.636, 12.438, 18.293], [-9.319, 14.563, 19.637], [-9.322, 16.693, 20.971], [-7.485, 15.632, 18.3], [-1.95, 8.166, 19.635], [-1.95, 10.306, 20.956], [-0.113, 9.234, 18.304], [-3.789, 11.366, 19.612], [-3.786, 13.494, 20.95], [-1.946, 12.431, 18.273], [-5.636, 14.566, 19.625], [-5.636, 16.684, 20.978], [-3.794, 15.624, 18.288], [-1.942, 14.558, 19.614], [-1.947, 16.673, 20.972], [-0.091, 15.625, 18.303], [-3.793, 17.744, 19.642], [-3.79, 19.87, 20.983], [-1.948, 18.798, 18.315], [-0.034, 0.051, 15.409], [-0.943, 3.491, 15.322], [-3.453, 0.979, 15.424], [-5.984, -1.522, 15.347], [-8.586, -3.907, 15.322], [-1.683, 6.94, 15.308], [-4.296, 4.44, 15.364], [-6.827, 1.888, 15.317], [-9.391, -0.5, 15.276], [-2.521, 10.341, 15.41], [-5.119, 7.878, 15.37], [-7.664, 5.398, 15.375], [-10.161, 2.975, 15.313], [-1.984, -0.491, 12.489], [-2.834, 2.945, 12.489], [-5.385, 0.491, 12.489], [-7.936, -1.964, 12.489], [-10.486, -4.418, 12.489], [-3.684, 6.382, 12.489], [-6.235, 3.927, 12.489], [-8.786, 1.473, 12.489], [-0.283, 5.4, 12.489], [-4.535, 9.818, 12.489], [-7.086, 7.363, 12.489], [-9.636, 4.909, 12.489], [-1.134, 8.836, 12.489], [0.0, 0.0, 9.78], [-0.85, 3.436, 9.78], [-3.401, 0.982, 9.78], [-5.952, -1.473, 9.78], [-8.503, -3.927, 9.78], [-1.7, 6.872, 9.78], [-4.251, 4.418, 9.78], [-6.802, 1.964, 9.78], [-9.353, -0.491, 9.78], [-2.551, 10.309, 9.78], [-5.102, 7.854, 9.78], [-7.652, 5.4, 9.78], [-10.203, 2.945, 9.78], [-1.984, -0.491, 7.0], [-2.834, 2.945, 7.0], [-5.385, 0.491, 7.0], [-7.936, -1.964, 7.0], [-10.486, -4.418, 7.0], [-3.684, 6.382, 7.0], [-6.235, 3.927, 7.0], [-8.786, 1.473, 7.0], [-0.283, 5.4, 7.0], [-4.535, 9.818, 7.0], [-7.086, 7.363, 7.0], [-9.636, 4.909, 7.0], [-1.134, 8.836, 7.0]]}, "structure_after_dft": {"cell_A": [[0.0, 12.763, 0.0], [-11.053, -6.382, 0.0], [0.0, 0.0, 27.983]], "symbols": ["Pt", "Se", "Se", "Pt", "Se", "Se", "Pt", "Se", "Se", "Pt", "Se", "Se", "Pt", "Se", "Se", "Pt", "Se", "Se", "Pt", "Se", "Se", "Pt", "Se", "Se", "Pt", "Se", "Se", "Pt", "Se", "Se", "Pt", "Se", "Se", "Pt", "Se", "Se", "Tl", "Tl", "Tl", "Tl", "Tl", "Tl", "Tl", "Tl", "Tl", "Tl", "Tl", "Tl", "Tl", "Tl", "Tl", "Tl", "Tl", "Tl", "Tl", "Tl", "Tl", "Tl", "Tl", "Tl", "Tl", "Tl", "Tl", "Tl", "Tl", "Tl", "Tl", "Tl", "Tl", "Tl", "Tl", "Tl", "Tl", "Tl", "Tl", "Tl", "Tl", "Tl", "Tl", "Tl", "Tl", "Tl", "Tl", "Tl", "Tl", "Tl", "Tl", "Tl"], "positions_A": [[-11.159, 4.987, 19.54], [-11.158, 7.107, 20.871], [-9.315, 6.056, 18.205], [-7.474, 4.992, 19.556], [-7.468, 7.112, 20.891], [-5.63, 6.047, 18.212], [-9.304, 8.177, 19.557], [-9.307, 10.295, 20.901], [-7.461, 9.251, 18.226], [-11.156, 11.362, 19.576], [-11.166, 13.499, 20.903], [-9.316, 12.436, 18.265], [-5.626, 8.175, 19.554], [-5.619, 10.305, 20.881], [-3.785, 9.234, 18.199], [-7.466, 11.372, 19.567], [-7.464, 13.504, 20.896], [-5.635, 12.442, 18.208], [-9.32, 14.565, 19.573], [-9.319, 16.698, 20.889], [-7.488, 15.629, 18.226], [-1.952, 8.17, 19.557], [-1.954, 10.31, 20.867], [-0.113, 9.234, 18.224], [-3.789, 11.369, 19.532], [-3.783, 13.495, 20.863], [-1.945, 12.432, 18.176], [-5.634, 14.566, 19.55], [-5.631, 16.688, 20.888], [-3.791, 15.618, 18.199], [-1.943, 14.557, 19.537], [-1.953, 16.673, 20.888], [-0.09, 15.624, 18.224], [-3.792, 17.743, 19.556], [-3.794, 19.874, 20.89], [-1.943, 18.796, 18.238], [-0.027, 0.054, 15.322], [-0.958, 3.503, 15.25], [-3.439, 0.954, 15.333], [-5.963, -1.577, 15.272], [-8.59, -3.938, 15.257], [-1.674, 6.958, 15.233], [-4.286, 4.44, 15.303], [-6.773, 1.876, 15.261], [-9.368, -0.513, 15.185], [-2.487, 10.335, 15.322], [-5.095, 7.859, 15.316], [-7.643, 5.401, 15.32], [-10.11, 2.979, 15.242], [-1.984, -0.491, 12.507], [-2.834, 2.945, 12.507], [-5.385, 0.491, 12.507], [-7.936, -1.964, 12.507], [-10.486, -4.418, 12.507], [-3.684, 6.382, 12.507], [-6.235, 3.927, 12.507], [-8.786, 1.473, 12.507], [-0.283, 5.4, 12.507], [-4.535, 9.818, 12.507], [-7.086, 7.363, 12.507], [-9.636, 4.909, 12.507], [-1.134, 8.836, 12.507], [0.0, 0.0, 9.883], [-0.85, 3.436, 9.883], [-3.401, 0.982, 9.883], [-5.952, -1.473, 9.883], [-8.503, -3.927, 9.883], [-1.7, 6.872, 9.883], [-4.251, 4.418, 9.883], [-6.802, 1.964, 9.883], [-9.353, -0.491, 9.883], [-2.551, 10.309, 9.883], [-5.102, 7.854, 9.883], [-7.652, 5.4, 9.883], [-10.203, 2.945, 9.883], [-1.984, -0.491, 7.179], [-2.834, 2.945, 7.179], [-5.385, 0.491, 7.179], [-7.936, -1.964, 7.179], [-10.486, -4.418, 7.179], [-3.684, 6.382, 7.179], [-6.235, 3.927, 7.179], [-8.786, 1.473, 7.179], [-0.283, 5.4, 7.179], [-4.535, 9.818, 7.179], [-7.086, 7.363, 7.179], [-9.636, 4.909, 7.179], [-1.134, 8.836, 7.179]]}}, {"contact_thickness": "5 planes", "contact_strains": [0.0091, 0.0091], "area_A2": 141.08, "weight": 0.5, "values": {"electron_barrier_eV": null, "hole_barrier_eV": null, "work_function_of_slab_underside_eV": 3.577, "vacuum_level_change_on_adding_sheet_eV": 1.062, "rigid_work_of_separation_J_per_m2": 0.602, "spacing_between_outer_planes_A": 2.889}, "largest_force_eV_per_A": 0.021, "structure_from_learned_potential": {"cell_A": [[0.0, 12.763, 0.0], [-11.053, -6.382, 0.0], [0.0, 0.0, 30.726]], "symbols": ["Pt", "Se", "Se", "Pt", "Se", "Se", "Pt", "Se", "Se", "Pt", "Se", "Se", "Pt", "Se", "Se", "Pt", "Se", "Se", "Pt", "Se", "Se", "Pt", "Se", "Se", "Pt", "Se", "Se", "Pt", "Se", "Se", "Pt", "Se", "Se", "Pt", "Se", "Se", "Tl", "Tl", "Tl", "Tl", "Tl", "Tl", "Tl", "Tl", "Tl", "Tl", "Tl", "Tl", "Tl", "Tl", "Tl", "Tl", "Tl", "Tl", "Tl", "Tl", "Tl", "Tl", "Tl", "Tl", "Tl", "Tl", "Tl", "Tl", "Tl", "Tl", "Tl", "Tl", "Tl", "Tl", "Tl", "Tl", "Tl", "Tl", "Tl", "Tl", "Tl", "Tl", "Tl", "Tl", "Tl", "Tl", "Tl", "Tl", "Tl", "Tl", "Tl", "Tl", "Tl", "Tl", "Tl", "Tl", "Tl", "Tl", "Tl", "Tl", "Tl", "Tl", "Tl", "Tl", "Tl"], "positions_A": [[-11.158, 4.98, 22.361], [-11.161, 7.105, 23.7], [-9.314, 6.052, 21.031], [-7.475, 4.986, 22.38], [-7.471, 7.106, 23.726], [-5.633, 6.044, 21.035], [-9.306, 8.17, 22.378], [-9.31, 10.294, 23.718], [-7.464, 9.235, 21.046], [-11.157, 11.358, 22.381], [-11.161, 13.491, 23.718], [-9.317, 12.428, 21.069], [-5.628, 8.165, 22.384], [-5.623, 10.3, 23.71], [-3.79, 9.223, 21.032], [-7.469, 11.362, 22.376], [-7.469, 13.495, 23.711], [-5.636, 12.431, 21.033], [-9.318, 14.559, 22.376], [-9.322, 16.688, 23.713], [-7.484, 15.628, 21.039], [-1.953, 8.163, 22.376], [-1.952, 10.302, 23.699], [-0.114, 9.23, 21.044], [-3.791, 11.36, 22.355], [-3.788, 13.489, 23.692], [-1.948, 12.425, 21.014], [-5.636, 14.561, 22.365], [-5.637, 16.678, 23.72], [-3.796, 15.62, 21.028], [-1.945, 14.553, 22.356], [-1.95, 16.669, 23.712], [-0.094, 15.618, 21.044], [-3.795, 17.739, 22.383], [-3.792, 19.865, 23.725], [-1.952, 18.795, 21.055], [-0.03, 0.061, 18.166], [-0.955, 3.493, 18.082], [-3.461, 0.973, 18.186], [-5.98, -1.534, 18.101], [-8.587, -3.902, 18.081], [-1.682, 6.936, 18.068], [-4.308, 4.434, 18.126], [-6.835, 1.875, 18.072], [-9.396, -0.505, 18.039], [-2.51, 10.337, 18.169], [-5.115, 7.872, 18.131], [-7.666, 5.398, 18.137], [-10.159, 2.977, 18.07], [-1.984, -0.491, 15.246], [-2.834, 2.945, 15.246], [-5.385, 0.491, 15.246], [-7.936, -1.964, 15.246], [-10.486, -4.418, 15.246], [-3.684, 6.382, 15.246], [-6.235, 3.927, 15.246], [-8.786, 1.473, 15.246], [-0.283, 5.4, 15.246], [-4.535, 9.818, 15.246], [-7.086, 7.363, 15.246], [-9.636, 4.909, 15.246], [-1.134, 8.836, 15.246], [0.0, 0.0, 12.507], [-0.85, 3.436, 12.507], [-3.401, 0.982, 12.507], [-5.952, -1.473, 12.507], [-8.503, -3.927, 12.507], [-1.7, 6.872, 12.507], [-4.251, 4.418, 12.507], [-6.802, 1.964, 12.507], [-9.353, -0.491, 12.507], [-2.551, 10.309, 12.507], [-5.102, 7.854, 12.507], [-7.652, 5.4, 12.507], [-10.203, 2.945, 12.507], [-1.984, -0.491, 9.79], [-2.834, 2.945, 9.79], [-5.385, 0.491, 9.79], [-7.936, -1.964, 9.79], [-10.486, -4.418, 9.79], [-3.684, 6.382, 9.79], [-6.235, 3.927, 9.79], [-8.786, 1.473, 9.79], [-0.283, 5.4, 9.79], [-4.535, 9.818, 9.79], [-7.086, 7.363, 9.79], [-9.636, 4.909, 9.79], [-1.134, 8.836, 9.79], [0.0, 0.0, 7.0], [-0.85, 3.436, 7.0], [-3.401, 0.982, 7.0], [-5.952, -1.473, 7.0], [-8.503, -3.927, 7.0], [-1.7, 6.872, 7.0], [-4.251, 4.418, 7.0], [-6.802, 1.964, 7.0], [-9.353, -0.491, 7.0], [-2.551, 10.309, 7.0], [-5.102, 7.854, 7.0], [-7.652, 5.4, 7.0], [-10.203, 2.945, 7.0]]}, "structure_after_dft": {"cell_A": [[0.0, 12.763, 0.0], [-11.053, -6.382, 0.0], [0.0, 0.0, 30.726]], "symbols": ["Pt", "Se", "Se", "Pt", "Se", "Se", "Pt", "Se", "Se", "Pt", "Se", "Se", "Pt", "Se", "Se", "Pt", "Se", "Se", "Pt", "Se", "Se", "Pt", "Se", "Se", "Pt", "Se", "Se", "Pt", "Se", "Se", "Pt", "Se", "Se", "Pt", "Se", "Se", "Tl", "Tl", "Tl", "Tl", "Tl", "Tl", "Tl", "Tl", "Tl", "Tl", "Tl", "Tl", "Tl", "Tl", "Tl", "Tl", "Tl", "Tl", "Tl", "Tl", "Tl", "Tl", "Tl", "Tl", "Tl", "Tl", "Tl", "Tl", "Tl", "Tl", "Tl", "Tl", "Tl", "Tl", "Tl", "Tl", "Tl", "Tl", "Tl", "Tl", "Tl", "Tl", "Tl", "Tl", "Tl", "Tl", "Tl", "Tl", "Tl", "Tl", "Tl", "Tl", "Tl", "Tl", "Tl", "Tl", "Tl", "Tl", "Tl", "Tl", "Tl", "Tl", "Tl", "Tl", "Tl"], "positions_A": [[-11.159, 4.981, 22.218], [-11.159, 7.101, 23.548], [-9.32, 6.05, 20.875], [-7.475, 4.986, 22.227], [-7.47, 7.105, 23.56], [-5.63, 6.043, 20.879], [-9.306, 8.172, 22.23], [-9.31, 10.291, 23.573], [-7.465, 9.247, 20.896], [-11.157, 11.359, 22.246], [-11.166, 13.494, 23.575], [-9.317, 12.43, 20.933], [-5.628, 8.171, 22.225], [-5.623, 10.3, 23.555], [-3.785, 9.234, 20.869], [-7.469, 11.367, 22.239], [-7.465, 13.497, 23.57], [-5.634, 12.436, 20.88], [-9.32, 14.559, 22.244], [-9.317, 16.69, 23.563], [-7.485, 15.62, 20.897], [-1.952, 8.166, 22.229], [-1.954, 10.304, 23.545], [-0.112, 9.23, 20.896], [-3.79, 11.364, 22.211], [-3.783, 13.491, 23.541], [-1.946, 12.426, 20.85], [-5.634, 14.561, 22.225], [-5.628, 16.685, 23.558], [-3.788, 15.61, 20.869], [-1.943, 14.552, 22.215], [-1.953, 16.672, 23.561], [-0.094, 15.618, 20.896], [-3.791, 17.74, 22.227], [-3.796, 19.872, 23.559], [-1.942, 18.796, 20.906], [-0.022, 0.061, 18.047], [-0.962, 3.494, 17.963], [-3.449, 0.955, 18.065], [-5.952, -1.584, 17.988], [-8.574, -3.934, 17.971], [-1.674, 6.944, 17.94], [-4.299, 4.437, 18.036], [-6.782, 1.888, 17.973], [-9.362, -0.514, 17.889], [-2.483, 10.332, 18.044], [-5.086, 7.846, 18.051], [-7.645, 5.414, 18.054], [-10.114, 2.987, 17.955], [-1.984, -0.491, 15.232], [-2.834, 2.945, 15.232], [-5.385, 0.491, 15.232], [-7.936, -1.964, 15.232], [-10.486, -4.418, 15.232], [-3.684, 6.382, 15.232], [-6.235, 3.927, 15.232], [-8.786, 1.473, 15.232], [-0.283, 5.4, 15.232], [-4.535, 9.818, 15.232], [-7.086, 7.363, 15.232], [-9.636, 4.909, 15.232], [-1.134, 8.836, 15.232], [0.0, 0.0, 12.586], [-0.85, 3.436, 12.586], [-3.401, 0.982, 12.586], [-5.952, -1.473, 12.586], [-8.503, -3.927, 12.586], [-1.7, 6.872, 12.586], [-4.251, 4.418, 12.586], [-6.802, 1.964, 12.586], [-9.353, -0.491, 12.586], [-2.551, 10.309, 12.586], [-5.102, 7.854, 12.586], [-7.652, 5.4, 12.586], [-10.203, 2.945, 12.586], [-1.984, -0.491, 9.976], [-2.834, 2.945, 9.976], [-5.385, 0.491, 9.976], [-7.936, -1.964, 9.976], [-10.486, -4.418, 9.976], [-3.684, 6.382, 9.976], [-6.235, 3.927, 9.976], [-8.786, 1.473, 9.976], [-0.283, 5.4, 9.976], [-4.535, 9.818, 9.976], [-7.086, 7.363, 9.976], [-9.636, 4.909, 9.976], [-1.134, 8.836, 9.976], [0.0, 0.0, 7.28], [-0.85, 3.436, 7.28], [-3.401, 0.982, 7.28], [-5.952, -1.473, 7.28], [-8.503, -3.927, 7.28], [-1.7, 6.872, 7.28], [-4.251, 4.418, 7.28], [-6.802, 1.964, 7.28], [-9.353, -0.491, 7.28], [-2.551, 10.309, 7.28], [-5.102, 7.854, 7.28], [-7.652, 5.4, 7.28], [-10.203, 2.945, 7.28]]}}], "notes_on_the_results": {"why_null": "Values of electron_barrier_eV and hole_barrier_eV that aren't known to be sound are left out."}, "run_times": ["starting structure from the learned potential PET-MAD, 2 runs (88 to 101 atoms): 29 to 30 s each on 16 vCPUs (Intel Xeon).", "r²SCAN+rVV10 relaxation in our DFT code (88 atoms): 655 s on 16 vCPUs (AMD EPYC).", "r²SCAN+rVV10 single point in our DFT code, 2 runs (88 to 101 atoms): 134 to 198 s each on 60 vCPUs (AMD EPYC).", "r²SCAN+rVV10 single points on the whole and its two parts in our DFT code (88 atoms): 294 s on 16 vCPUs (AMD EPYC).", "r²SCAN+rVV10 relaxation in our DFT code (101 atoms): 310 s on 60 vCPUs (AMD EPYC).", "r²SCAN+rVV10 single points on the whole and its two parts in our DFT code (101 atoms): 165 s on 60 vCPUs (AMD EPYC).", "single point in r²SCAN+rVV10, in our DFT code, 2 runs (52 to 65 atoms): 75 to 99 s each on 16 vCPUs (AMD EPYC)."]}